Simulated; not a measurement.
{"formula": "Ba2SrB18", "space_group": "P4/mmm", "property": "orbital make-up of the electronic states", "method": {"name": "r²SCAN, with Löwdin's projections of the states", "program": "our DFT code", "known_error": "In our tests on 61 crystals, our DFT code and VASP agreed within 0.05 eV on a centre and 1 point on a share nine times in ten, but another choice of orbitals often changes a share by 10 to 60% of itself, and typically moves a centre by 0.1 eV, or by 0.3 for an early metal's d and 0.7 for a metal's p."}, "notes": ["Our DFT code projects the states on free atoms' orbitals, made orthogonal by Löwdin's method, and our own script averages over energy, so counts and shares are approximate.", "A shell's centre is the mean energy of the middle 80% of its filled states, over all its element's atoms, and its marks are the means around their 10% and 90% points. Its count includes its share of the bonds, so a formally empty shell has one too.", "Energies are from the Fermi level, and states are counted down to −17 eV. A shell may have gaps between its marks, so its centre is a mean and needn't be a level. Weight in a distant band can pull a mark far out, and the centre too.", "Densities of states are of both spins, and are converged to about 5%, except beside narrow peaks and in dips. Those at the Fermi level are averaged over about 0.1 eV, so beside a steep edge they take in its tail.", "The rest of the states lies in shells that aren't named, such as most elements' outer s, or in no orbital, as between the atoms. Most metals' empty p shells aren't projected on, so their neighbours' counts and shares take in part of that weight.", "The empty d shells of Ba and Sr are projected on for the shares, and not for the counts.", "The d shells of Ba and Sr are wide enough to take in part of the neighbours' states, so their weight at the Fermi level can be too high.", "These states are calculated without spin–orbit coupling, which would split Ba 5p."], "caution": "The crystal's structure or ground state is in some doubt; see the notes after the results.", "structure": {"cell": {"a": 4.242, "c": 12.727}, "sites": [["Ba", "2g", 0, 0, 0.3321], ["Sr", "1a", 0, 0, 0], ["B", "2h", 0.5, 0.5, 0.0668], ["B", "2h", 0.5, 0.5, 0.2631], ["B", "2h", 0.5, 0.5, 0.4013], ["B", "4o", 0.2052, 0.5, 0.5], ["B", "8t", 0.2047, 0.5, 0.1642]], "relaxed_in": "r²SCAN", "starting_structure": "a calculated one from the Materials Project"}, "values": {"filled_shells": {"Ba 5p": {"electrons_per_atom": 5.9, "centre_eV": -12.33, "lower_mark_eV": -12.9, "upper_mark_eV": -8.6}, "B 2p": {"electrons_per_atom": 2.5, "centre_eV": -4.13, "lower_mark_eV": -10.8, "upper_mark_eV": -1.3}}, "states_at_the_fermi_level_per_eV_per_atom": 0.01, "mean_states_per_eV_per_atom_in_ranges_from_the_fermi_level": {"−1.5 to 0 eV": 0.2, "−0.3 to 0 eV": 0.032, "0 to 0.3 eV": 0.011, "0 to 1.5 eV": 0.037}, "shares_at_the_fermi_level_percent": {"B 2p": 75, "Ba 5d": 17, "Sr 4d": 7, "the rest": 1}, "states_at_the_fermi_level_per_eV_per_atom_of_its_element": {"Ba 5d": 0.018, "Sr 4d": 0.013, "B 2p": 0.008}}, "ground_state": {"method": "r²SCAN", "program": "our DFT code", "energy_above_hull_meV_per_atom": 2, "magnetic_order": "none"}, "notes_on_the_results": {"notes": ["Within 1.5 eV of the Fermi level the density of states, per eV and atom and averaged over about 0.1 eV, is highest (0.55) at the lower end of that range. Within 1.5 eV of the Fermi level it is lowest (0.005) at +0.05 eV.", "The remaining notes are on the crystal's structure and ground state.", "The ground state's bands, in r²SCAN, touch or overlap only slightly, and that functional can close a real gap."]}, "run_times": {"this_property": ["Our DFT code, r²SCAN single point with density of states, 2 runs (21 atoms, 243 k-points, 1,536-point k-mesh for the density of states): 21 to 23 s each on 16 vCPUs (AMD EPYC).", "Of these, the runs added for the analysis of the shells (methods run: r²SCAN) used 6.1 vCPU-minutes.", "Of these, the runs added for the analysis of the Fermi level (methods run: r²SCAN) used 5.6 vCPU-minutes.", "A calculation may also rest on runs that weren't added for it."]}}